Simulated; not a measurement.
{"property": "core-level binding energies and their shifts (XPS)", "surface": "bare RuAl(110)", "species": "Br2 (bromine), after a reaction on the surface. It is split into 2 × Br (bonded to the surface's Ru). Within the adsorbate 1 Br–Br bond opened.", "structure_from": "r²SCAN+rVV10 in our DFT code relaxed it, after a search with a learned potential. That search was for the whole adsorbate and met this product on the way, so other products may lie lower, and the barrier to it wasn't calculated. In that functional it lies at -4.90 eV from the clean slab and the free adsorbate.", "series": ["Core levels of the products of the adsorption of the halogens on bare RuAl(110), changing the halogen", "Core levels of the products of the adsorption of Br2 on bare silicides and aluminides, changing the compound"], "slab": "The slab was cut from the bulk crystal, with 4 atomic layers. The lowest 2 are held at the bulk's places. Here its cell has 32 Ru, 32 Al and 2 Br in all, on 1.00 nm², which makes 1.00 of the added species per nm².", "definition": "A binding energy is the energy that takes one electron out of that atom's core shell, with the other electrons relaxed and the nuclei held, as in the main line of an X-ray photoelectron spectrum (XPS). It counts from the Fermi level. For a shift from a gas, the clean face's work function is added. A shift is this line less the other, so that a positive one is a higher binding energy. Its initial-state part is the change in the depth of the shell's Kohn–Sham level without a hole, and its final-state part is the rest, which is negative where the hole is better screened. Satellites, multiplets and vibrations are left out.", "method": "Plane-wave PAW DFT in VASP 6.6.1, in r²SCAN, RPBE and PBEsol, all on that one structure, with a cutoff of 450 eV, real-space projectors, Gaussian smearing of 0.15 eV, a Γ-centred 3×3 mesh, and the Coulomb kernel cut off across the vacuum. The PAW files are Ru, Al_GW and Br_GW. Each energy is the difference of two self-consistent total energies, with and without the hole (ΔSCF). The hole is spherical and has no spin, and the rest of the core is frozen. The runs have no spin. The electron goes to the Fermi level. Our own classical correction, for a charge and its mirror image with the calculated dipole, takes out the repulsion of the hole's periodic images. Charges are Bader's, from critic2, and count the hole's own. They're only a rough guide to a shift, since a hole makes its atom's basin swell, and the border between two atoms of one element moves easily. So a species' gain of Bader electrons overstates what the hole draws from the slab, most of all where its atom is bonded to the surface. A bond here is a distance within about 0.4 Å of the sum of two covalent radii.", "scale": "The calculation gives only differences, so each functional is made to match one measured line of each element, which no shift depends on: Br 3d5/2 at 77.36 eV in HBr gas (as given by Beach, 1985); Ru 3d5/2 at 280 eV from the Fermi level in ruthenium (as given by the X-Ray Data Booklet); Al 2p3/2 at 72.7 eV from the Fermi level in aluminium (as given by Preobrajenski et al., 2021).", "known_errors": "Our lab check was on faces of metals, clean and with atoms or small molecules. r²SCAN missed 19 measured shifts of the substrate's own top atoms by 0.07 eV on average, or 20% of their mean size (RPBE by 0.06 eV and PBEsol by 0.06 eV), and by 0.1 at most, and had the right sign in 15 of the 15 of 0.2 eV or more. It missed 34 binding energies by 0.20 eV on average, or 0.05% (RPBE by 0.26 eV and PBEsol by 0.27 eV), and by 0.7 at most. In a change of those from one species or surface to another it missed by 0.29 eV, or 23% of the changes' mean size. That met our own marks. It had no case like this one, with such a species on this sort of substrate, so these values' errors may be larger. The scale of Ru and Al is set in a metallic crystal, and carries over to other materials less well. On such scales r²SCAN's binding energies of gases were off from measurements by -0.1 to +0.1 eV for Sn, -1.2 to -0.3 eV for Ti, -1.1 to -0.3 eV for Cr, +0.3 to +0.4 eV for Fe and +0.2 to +0.9 eV for Co (at most 0.3%), and no other element was tested. A distance between such a line and another element's has that error too, and shifts between like compounds should be surer. On the molecules by which we chose the PAW files, r²SCAN's shifts differed on average from those of all-electron PySCF, whose whole core relaxes, by 0.08 eV for Br (3%; 4 molecules; 0.01 eV in the final-state part alone), 0.34 eV for Ru (5%; 3 molecules; 0.07 eV in the final-state part alone) and 0.15 eV for Al (6%; 6 molecules; 0.09 eV in the final-state part alone). In tests on Al, Cu or Ru, a line moved by 0.02 eV on average and 0.07 at most with the holes twice as far apart, at the same coverage (6 holes, in PBEsol); by 0.01 eV on average and 0.02 at most with a finer k-mesh (6 holes, in PBEsol); by 0.04 eV on average and 0.14 at most with a cutoff of 600 eV and exact projectors (6 holes, in r²SCAN). At the top of a tall species the holes' distance moved one by 0.11 eV. No thicker slab of a metal was tested. No shift of a surface species from a free molecule was checked against measurements, and such a one also has the error of the face's vacuum level. The lines are for this coverage, and include the field of the species in the other cells. In three PBEsol tests outside metals, a quarter of the coverage moved a line by 0.14 to 0.37 eV, or 14 to 27% of the species' change to the vacuum level. A line also depends on its structure: bonds 0.02 Å shorter moved one molecule's Hf 4f by 0.22 eV.", "substrate": {"about": "Its own lines are of a hole in a supercell of 128 atoms of the bulk crystal, at the slab's calculated lattice. The scales' crystals have lattices of their own, so even a pure metal's line can differ a little from the one that sets its scale.", "binding_energy_eV": {"Ru 3d5/2": {"r²SCAN": 278.67, "RPBE": 278.71, "PBEsol": 278.68}, "Al 2p3/2": {"r²SCAN": 71.62, "RPBE": 71.71, "PBEsol": 71.67}}, "clean_face's_work_function_eV": {"r²SCAN": 4.75, "RPBE": 4.58, "PBEsol": 4.8}, "work_function_with_the_species_in_r²SCAN_eV": 4.83}, "lines": [{"line": "Br 3d5/2", "atom": "Br1", "which_is": "Br, bonded to 2 Ru of the surface", "atoms_like_it_with_itself": 2, "bond_lengths_ang": {"surface Ru": [2.54, 2.55]}, "height_over_the_clean_face's_outermost_heavy_atom_ang": 2.1, "binding_energy_eV": {"r²SCAN": 69.0, "RPBE": 69.09, "PBEsol": 69.11}, "shifts": [{"from": "free Br2's Br bonded to Br", "eV": {"r²SCAN": -3.73, "RPBE": -3.72, "PBEsol": -3.56}, "initial-state_part_in_r²SCAN_eV": -0.37, "final-state_part_in_r²SCAN_eV": -3.36}], "in_r²SCAN": {"bader_charge_without_and_with_the_hole_e": [-0.42, 0.0], "species'_gain_of_bader_electrons_with_the_hole": 0.62, "correction_for_the_hole's_images_already_included_eV": -0.01}}, {"line": "Ru 3d5/2", "atom": "Ru2", "which_is": "surface Ru bonded to 6 Al and 4 Ru, and to Br of the species", "atoms_like_it_with_itself": 4, "bond_lengths_ang": {"Al": [2.57, 2.58, 2.59, 2.61, 2.62, 2.66], "Ru": [2.95, 2.98, 3.03, 3.05], "species Br": [2.55]}, "height_over_the_clean_face's_outermost_heavy_atom_ang": 0.1, "binding_energy_eV": {"r²SCAN": 278.74, "RPBE": 278.77, "PBEsol": 278.76}, "shifts": [{"from": "the substrate's own line", "eV": {"r²SCAN": 0.08, "RPBE": 0.06, "PBEsol": 0.08}, "initial-state_part_in_r²SCAN_eV": 0.2, "final-state_part_in_r²SCAN_eV": -0.12}], "in_r²SCAN": {"bader_charge_without_and_with_the_hole_e": [-1.54, -1.41], "correction_for_the_hole's_images_already_included_eV": 0.0}}], "agreement_of_the_functionals": {"shifts_whose_sign_they_agree_on": 1, "shifts_whose_sign_they_disagree_on": 0, "other_shifts_within_0.1_eV_of_zero_in_one_or_more": 1, "their_mean_span": "0.09 eV, or 5% of the shifts' mean size"}, "clean_face's_top_atoms'_binding_energies_in_r²SCAN_eV": ["Ru bonded to 6 Al and 4 Ru, 0.0 Å deep: 278.53", "Ru bonded to 8 Al and 6 Ru, 2.1 Å deep: 278.81"], "structure": {"about": "In Å, with z along the outward normal. The atoms with lines are numbered, and the rest of the species and the slab's nearest atoms follow.", "cell_ang": [[11.907, 0.0, 0.0], [-5.954, 8.42, 0.0], [0.0, 0.0, 19.0]], "atoms": ["Br1 0.00 0.00 0.00", "Ru2 1.49 3.95 -2.04", "Br 0.00 3.68 0.00", "Ru -1.49 3.96 -2.04", "Ru 1.49 -0.28 -2.04", "Ru -1.49 -0.28 -2.04", "Al 2.98 6.05 -2.15", "Al 2.96 1.84 -2.15", "Al 0.00 1.84 -2.23", "Al 0.00 3.95 -4.19", "Al 0.00 6.11 -2.19", "Al 2.97 3.94 -4.25", "Ru 4.44 3.94 -2.16", "Ru 1.49 6.04 -4.24", "Ru 1.49 1.83 -4.24", "Al 5.95 5.99 -2.19"]}, "run_times": ["the ground state of a slab in VASP, in PBEsol and then RPBE and then r²SCAN (66 atoms): 744 s on 16 vCPUs (Intel Xeon).", "a core hole of a slab in VASP, in PBEsol and then RPBE and then r²SCAN, 2 runs (66 atoms): 696 to 760 s each on 16 vCPUs (Intel Xeon)."]}